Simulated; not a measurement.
{"series": "Core levels after adsorption of Pt(MeCp)Me3 on bare silicides and aluminides", "what_changes": "the compound", "about": "These values are gathered from the members' own records, and the series may have further members that aren't given here. A pair of members is compared in the methods that have both. The methods disagree on it if two put it in opposite orders, each by more than any stated margin, and it's otherwise too close to tell if one is within that margin. Signs are counted likewise. A percentage is null where the mean size is within the margin. Agreement between methods doesn't show that they're right.", "quantities": [{"quantity": "Pt 4f7/2 binding energy from the Fermi level, in eV", "methods_and_checks": ["Plane-wave PAW DFT in VASP 6.6.1, as the difference of total energies with and without a core hole, corrected on a surface for the hole's periodic images. Each functional takes the same structure, which r²SCAN+rVV10 in our DFT code relaxed, mostly from a learned potential's proposal. Each element's binding energies are tied to one measured line, so the functionals' agreement on their size shows little, and it's their changes between members that test them. The runs have a frozen core, and on our test molecules r²SCAN's 2p shifts of Al, Si, P and S were on average 6 to 7% larger than all-electron PySCF's, by up to 0.6 eV, and some metals' were off by as large a share or more. A small shift whose initial- and final-state parts nearly cancel can be off by a larger one. A member with unlike atoms of an element gives the sort that its note names. Unless the quantity names an element, that atom can be of another element from one member to the next, as the one that binds comes first. Outside metals each face has its own zero, its vacuum level, so a change of binding energy between faces includes that of their potentials, and spectra wouldn't show it as it stands. Members can differ in their site and coverage, and their own records have the known errors."], "members": [{"member": "bare C54-TiSi₂(001)", "note": "4f7/2 of Pt in Pt(MeCp)Me3, bonded to 4 C, and to 2 Si of the surface; its own record has a doubt; its sort is unchecked against measurements", "r²SCAN": 73.17, "RPBE": 72.97, "PBEsol": 72.87}, {"member": "bare CoSi₂(111), ending in a Si–Co–Si trilayer", "note": "4f7/2 of Pt in Pt(MeCp)Me3, bonded to 8 C; its own record has a doubt; its sort is unchecked against measurements", "r²SCAN": 73.59, "RPBE": 73.36, "PBEsol": 73.25}, {"member": "bare NiSi(010), in the setting Pnma, whose b is the shortest axis", "note": "4f7/2 of Pt in Pt(MeCp)Me3, bonded to 4 C, and to Si of the surface; its own record has a doubt; its sort is unchecked against measurements", "r²SCAN": 73.07, "RPBE": 72.83, "PBEsol": 72.71}, {"member": "bare NiAl(110)", "note": "4f7/2 of Pt in Pt(MeCp)Me3 (which has no bond to the surface), bonded to 8 C; its own record has a doubt; its sort is unchecked against measurements", "r²SCAN": 73.52, "RPBE": 73.32, "PBEsol": 73.18}, {"member": "bare RuAl(110)", "note": "4f7/2 of Pt in Pt(MeCp)Me3, bonded to 4 C, and to 2 Ru and Al of the surface; its own record has a doubt; its sort is unchecked against measurements", "r²SCAN": 72.42, "RPBE": 72.26, "PBEsol": 72.19}], "agreement": {"margin": 0.1, "all methods": {"on_each_member's_sign": {"agree": 5, "disagree": 0}, "on_each_pair's_order": {"agree": 8, "disagree": 0, "too_close_to_tell": 2}}, "RPBE against r²SCAN": {"on_each_member's_sign": {"agree": 5, "disagree": 0}, "on_each_pair's_order": {"agree": 8, "disagree": 0, "too_close_to_tell": 2}, "mean_difference": -0.206, "mean_absolute_difference_as_percent_of_the_mean_size": 0.3, "mean_absolute_difference_in_changes_between_members_as_percent_of_their_mean_size": 6.8}, "PBEsol against r²SCAN": {"on_each_member's_sign": {"agree": 5, "disagree": 0}, "on_each_pair's_order": {"agree": 8, "disagree": 0, "too_close_to_tell": 2}, "mean_difference": -0.314, "mean_absolute_difference_as_percent_of_the_mean_size": 0.4, "mean_absolute_difference_in_changes_between_members_as_percent_of_their_mean_size": 10.8}}}, {"quantity": "shift from free Pt(MeCp)Me3's Pt bonded to 8 C, in eV", "methods_and_checks": ["Plane-wave PAW DFT in VASP 6.6.1, as the difference of total energies with and without a core hole, corrected on a surface for the hole's periodic images. Each functional takes the same structure, which r²SCAN+rVV10 in our DFT code relaxed, mostly from a learned potential's proposal. Each element's binding energies are tied to one measured line, so the functionals' agreement on their size shows little, and it's their changes between members that test them. The runs have a frozen core, and on our test molecules r²SCAN's 2p shifts of Al, Si, P and S were on average 6 to 7% larger than all-electron PySCF's, by up to 0.6 eV, and some metals' were off by as large a share or more. A small shift whose initial- and final-state parts nearly cancel can be off by a larger one. A member with unlike atoms of an element gives the sort that its note names. Unless the quantity names an element, that atom can be of another element from one member to the next, as the one that binds comes first. Outside metals each face has its own zero, its vacuum level, so a change of binding energy between faces includes that of their potentials, and spectra wouldn't show it as it stands. Members can differ in their site and coverage, and their own records have the known errors."], "members": [{"member": "bare C54-TiSi₂(001)", "note": "4f7/2 of Pt in Pt(MeCp)Me3, bonded to 4 C, and to 2 Si of the surface; counted from free Pt(MeCp)Me3's Pt bonded to 8 C; its own record has a doubt; its sort is unchecked against measurements", "r²SCAN": -2.06, "RPBE": -2.1, "PBEsol": -2.0}, {"member": "bare CoSi₂(111), ending in a Si–Co–Si trilayer", "note": "4f7/2 of Pt in Pt(MeCp)Me3, bonded to 8 C; counted from free Pt(MeCp)Me3's Pt bonded to 8 C; its own record has a doubt; its sort is unchecked against measurements", "r²SCAN": -0.11, "RPBE": -0.31, "PBEsol": -0.26}, {"member": "bare NiSi(010), in the setting Pnma, whose b is the shortest axis", "note": "4f7/2 of Pt in Pt(MeCp)Me3, bonded to 4 C, and to Si of the surface; counted from free Pt(MeCp)Me3's Pt bonded to 8 C; its own record has a doubt; its sort is unchecked against measurements", "r²SCAN": -1.21, "RPBE": -1.35, "PBEsol": -1.26}, {"member": "bare NiAl(110)", "note": "4f7/2 of Pt in Pt(MeCp)Me3 (which has no bond to the surface), bonded to 8 C; counted from free Pt(MeCp)Me3's Pt bonded to 8 C; its own record has a doubt; its sort is unchecked against measurements", "r²SCAN": -0.65, "RPBE": -0.78, "PBEsol": -0.71}, {"member": "bare RuAl(110)", "note": "4f7/2 of Pt in Pt(MeCp)Me3, bonded to 4 C, and to 2 Ru and Al of the surface; counted from free Pt(MeCp)Me3's Pt bonded to 8 C; its own record has a doubt; its sort is unchecked against measurements", "r²SCAN": -1.83, "RPBE": -1.89, "PBEsol": -1.72}], "agreement": {"margin": 0.1, "all methods": {"on_each_member's_sign": {"agree": 5, "disagree": 0}, "on_each_pair's_order": {"agree": 10, "disagree": 0}}, "RPBE against r²SCAN": {"on_each_member's_sign": {"agree": 5, "disagree": 0}, "on_each_pair's_order": {"agree": 10, "disagree": 0}, "mean_difference": -0.114, "mean_absolute_difference_as_percent_of_the_mean_size": 9.7, "mean_absolute_difference_in_changes_between_members_as_percent_of_their_mean_size": 7.9}, "PBEsol against r²SCAN": {"on_each_member's_sign": {"agree": 5, "disagree": 0}, "on_each_pair's_order": {"agree": 10, "disagree": 0}, "mean_difference": -0.018, "mean_absolute_difference_as_percent_of_the_mean_size": 7.3, "mean_absolute_difference_in_changes_between_members_as_percent_of_their_mean_size": 12.6}}}, {"quantity": "C 1s binding energy from the Fermi level, in eV", "methods_and_checks": ["Plane-wave PAW DFT in VASP 6.6.1, as the difference of total energies with and without a core hole, corrected on a surface for the hole's periodic images. Each functional takes the same structure, which r²SCAN+rVV10 in our DFT code relaxed, mostly from a learned potential's proposal. Each element's binding energies are tied to one measured line, so the functionals' agreement on their size shows little, and it's their changes between members that test them. The runs have a frozen core, and on our test molecules r²SCAN's 2p shifts of Al, Si, P and S were on average 6 to 7% larger than all-electron PySCF's, by up to 0.6 eV, and some metals' were off by as large a share or more. A small shift whose initial- and final-state parts nearly cancel can be off by a larger one. A member with unlike atoms of an element gives the sort that its note names. Unless the quantity names an element, that atom can be of another element from one member to the next, as the one that binds comes first. Outside metals each face has its own zero, its vacuum level, so a change of binding energy between faces includes that of their potentials, and spectra wouldn't show it as it stands. Members can differ in their site and coverage, and their own records have the known errors."], "members": [{"member": "bare C54-TiSi₂(001)", "note": "1s of C in Pt(MeCp)Me3, bonded to 3 H and Pt, and to Ti of the surface; its own record has a doubt; its sort is unchecked against measurements", "r²SCAN": 284.38, "RPBE": 284.4, "PBEsol": 284.47}, {"member": "bare CoSi₂(111), ending in a Si–Co–Si trilayer", "note": "1s of C in Pt(MeCp)Me3, bonded to H, 2 C and Pt, and to Si of the surface; its sort is unchecked against measurements", "r²SCAN": 284.82, "RPBE": 284.83, "PBEsol": 284.9}, {"member": "bare NiSi(010), in the setting Pnma, whose b is the shortest axis", "note": "1s of C in Pt(MeCp)Me3, bonded to H and 2 C, and to Si of the surface; its own record has a doubt; its sort is unchecked against measurements", "r²SCAN": 284.47, "RPBE": 284.47, "PBEsol": 284.53}, {"member": "bare NiAl(110)", "note": "1s of C in Pt(MeCp)Me3 (which has no bond to the surface), bonded to H, 2 C and Pt; its sort is unchecked against measurements", "r²SCAN": 284.54, "RPBE": 284.59, "PBEsol": 284.63}, {"member": "bare RuAl(110)", "note": "1s of C in Pt(MeCp)Me3, bonded to H and 2 C, and to Ru of the surface; its own record has a doubt; its sort is unchecked against measurements", "r²SCAN": 283.81, "RPBE": 283.87, "PBEsol": 283.98}]}, {"quantity": "shift from free Pt(MeCp)Me3's C bonded to 3 H and Pt, in eV", "methods_and_checks": ["Plane-wave PAW DFT in VASP 6.6.1, as the difference of total energies with and without a core hole, corrected on a surface for the hole's periodic images. Each functional takes the same structure, which r²SCAN+rVV10 in our DFT code relaxed, mostly from a learned potential's proposal. Each element's binding energies are tied to one measured line, so the functionals' agreement on their size shows little, and it's their changes between members that test them. The runs have a frozen core, and on our test molecules r²SCAN's 2p shifts of Al, Si, P and S were on average 6 to 7% larger than all-electron PySCF's, by up to 0.6 eV, and some metals' were off by as large a share or more. A small shift whose initial- and final-state parts nearly cancel can be off by a larger one. A member with unlike atoms of an element gives the sort that its note names. Unless the quantity names an element, that atom can be of another element from one member to the next, as the one that binds comes first. Outside metals each face has its own zero, its vacuum level, so a change of binding energy between faces includes that of their potentials, and spectra wouldn't show it as it stands. Members can differ in their site and coverage, and their own records have the known errors."], "members": [{"member": "bare C54-TiSi₂(001)", "note": "1s of C in Pt(MeCp)Me3, bonded to 3 H and Pt, and to Ti of the surface; counted from free Pt(MeCp)Me3's C bonded to 3 H and Pt; its own record has a doubt; its sort is unchecked against measurements", "r²SCAN": -1.1, "RPBE": -1.17, "PBEsol": -1.04}, {"member": "bare CoSi₂(111), ending in a Si–Co–Si trilayer", "note": "1s of C in Pt(MeCp)Me3, bonded to 3 H and Pt; the mean of 2 at 0.31 and 1 at 0.19 in r²SCAN; counted from free Pt(MeCp)Me3's C bonded to 3 H and Pt; its own record has a doubt; its sort is unchecked against measurements", "r²SCAN": 0.27, "RPBE": 0.08, "PBEsol": 0.12}, {"member": "bare NiSi(010), in the setting Pnma, whose b is the shortest axis", "note": "1s of C in Pt(MeCp)Me3, bonded to 3 H and Pt; the mean of 1 at -1.45 and 2 at -0.59 in r²SCAN; counted from free Pt(MeCp)Me3's C bonded to 3 H and Pt; its own record has a doubt; its sort is unchecked against measurements", "r²SCAN": -0.88, "RPBE": -1.0, "PBEsol": -0.93}, {"member": "bare NiAl(110)", "note": "1s of C in Pt(MeCp)Me3 (which has no bond to the surface), bonded to 3 H and Pt; counted from free Pt(MeCp)Me3's C bonded to 3 H and Pt; its own record has a doubt; its sort is unchecked against measurements. With a hole in every cell the work function is under 2 eV, so the species probably draws too many electrons.", "r²SCAN": -0.39, "RPBE": -0.52, "PBEsol": -0.46}, {"member": "bare RuAl(110)", "note": "1s of C in Pt(MeCp)Me3, bonded to 3 H and Pt, and to Ru of the surface; counted from free Pt(MeCp)Me3's C bonded to 3 H and Pt; its own record has a doubt; its sort is unchecked against measurements", "r²SCAN": -0.9, "RPBE": -0.98, "PBEsol": -0.82}], "agreement": {"margin": 0.1, "all methods": {"on_each_member's_sign": {"agree": 4, "disagree": 0, "too_close_to_tell": 1}, "on_each_pair's_order": {"agree": 9, "disagree": 0, "too_close_to_tell": 1}}, "RPBE against r²SCAN": {"on_each_member's_sign": {"agree": 4, "disagree": 0, "too_close_to_tell": 1}, "on_each_pair's_order": {"agree": 9, "disagree": 0, "too_close_to_tell": 1}, "mean_difference": -0.118, "mean_absolute_difference_as_percent_of_the_mean_size": 16.7, "mean_absolute_difference_in_changes_between_members_as_percent_of_their_mean_size": 8.9}, "PBEsol against r²SCAN": {"on_each_member's_sign": {"agree": 5, "disagree": 0}, "on_each_pair's_order": {"agree": 9, "disagree": 0, "too_close_to_tell": 1}, "mean_difference": -0.026, "mean_absolute_difference_as_percent_of_the_mean_size": 11.6, "mean_absolute_difference_in_changes_between_members_as_percent_of_their_mean_size": 18.2}}}, {"quantity": "shift from free Pt(MeCp)Me3's C bonded to H, 2 C and Pt, in eV", "methods_and_checks": ["Plane-wave PAW DFT in VASP 6.6.1, as the difference of total energies with and without a core hole, corrected on a surface for the hole's periodic images. Each functional takes the same structure, which r²SCAN+rVV10 in our DFT code relaxed, mostly from a learned potential's proposal. Each element's binding energies are tied to one measured line, so the functionals' agreement on their size shows little, and it's their changes between members that test them. The runs have a frozen core, and on our test molecules r²SCAN's 2p shifts of Al, Si, P and S were on average 6 to 7% larger than all-electron PySCF's, by up to 0.6 eV, and some metals' were off by as large a share or more. A small shift whose initial- and final-state parts nearly cancel can be off by a larger one. A member with unlike atoms of an element gives the sort that its note names. Unless the quantity names an element, that atom can be of another element from one member to the next, as the one that binds comes first. Outside metals each face has its own zero, its vacuum level, so a change of binding energy between faces includes that of their potentials, and spectra wouldn't show it as it stands. Members can differ in their site and coverage, and their own records have the known errors."], "members": [{"member": "bare C54-TiSi₂(001)", "note": "1s of C in Pt(MeCp)Me3, bonded to H and 2 C, and to Ti of the surface; counted from free Pt(MeCp)Me3's C bonded to H, 2 C and Pt (the mean of 3 such atoms, at 290.16 eV in r²SCAN, which lie from 290.01 to 290.27); its own record has a doubt; its sort is unchecked against measurements", "r²SCAN": -1.99, "RPBE": -2.04, "PBEsol": -1.94}, {"member": "bare CoSi₂(111), ending in a Si–Co–Si trilayer", "note": "1s of C in Pt(MeCp)Me3, bonded to H, 2 C and Pt, and to Si of the surface; counted from free Pt(MeCp)Me3's C bonded to H, 2 C and Pt (the one at 290.27 eV in r²SCAN, 1.41, 1.43 and 2.33 Å from its heavy neighbours); its sort is unchecked against measurements", "r²SCAN": -0.15, "RPBE": -0.31, "PBEsol": -0.28}, {"member": "bare NiSi(010), in the setting Pnma, whose b is the shortest axis", "note": "1s of C in Pt(MeCp)Me3, bonded to H and 2 C, and to Si of the surface; counted from free Pt(MeCp)Me3's C bonded to H, 2 C and Pt (the one at 290.20 eV in r²SCAN, 1.41, 1.43 and 2.33 Å from its heavy neighbours); its own record has a doubt; its sort is unchecked against measurements", "r²SCAN": -1.0, "RPBE": -1.12, "PBEsol": -1.05}, {"member": "bare NiAl(110)", "note": "1s of C in Pt(MeCp)Me3 (which has no bond to the surface), bonded to H, 2 C and Pt; counted from free Pt(MeCp)Me3's C bonded to H, 2 C and Pt (the one at 289.97 eV in r²SCAN, 1.43, 1.43 and 2.33 Å from its heavy neighbours); its sort is unchecked against measurements. Of its like atoms that share a line, only the one with the hole gives the shift. They differ in the gas, so a step to another member can include a change of atom.", "r²SCAN": -0.6, "RPBE": -0.71, "PBEsol": -0.65}, {"member": "bare RuAl(110)", "note": "1s of C in Pt(MeCp)Me3, bonded to H and 2 C, and to Ru of the surface; counted from free Pt(MeCp)Me3's C bonded to H, 2 C and Pt (the one at 289.97 eV in r²SCAN, 1.43, 1.43 and 2.33 Å from its heavy neighbours); its own record has a doubt; its sort is unchecked against measurements. Of its like atoms that share a line, only the one with the hole gives the shift. They differ in the gas, so a step to another member can include a change of atom.", "r²SCAN": -1.41, "RPBE": -1.46, "PBEsol": -1.31}], "agreement": {"margin": 0.1, "all methods": {"on_each_member's_sign": {"agree": 5, "disagree": 0}, "on_each_pair's_order": {"agree": 10, "disagree": 0}}, "RPBE against r²SCAN": {"on_each_member's_sign": {"agree": 5, "disagree": 0}, "on_each_pair's_order": {"agree": 10, "disagree": 0}, "mean_difference": -0.098, "mean_absolute_difference_as_percent_of_the_mean_size": 9.5, "mean_absolute_difference_in_changes_between_members_as_percent_of_their_mean_size": 6.5}, "PBEsol against r²SCAN": {"on_each_member's_sign": {"agree": 5, "disagree": 0}, "on_each_pair's_order": {"agree": 10, "disagree": 0}, "mean_difference": -0.016, "mean_absolute_difference_as_percent_of_the_mean_size": 7.4, "mean_absolute_difference_in_changes_between_members_as_percent_of_their_mean_size": 12.5}}}, {"quantity": "shift from free Pt(MeCp)Me3's C bonded to 3 C and Pt, in eV", "methods_and_checks": ["Plane-wave PAW DFT in VASP 6.6.1, as the difference of total energies with and without a core hole, corrected on a surface for the hole's periodic images. Each functional takes the same structure, which r²SCAN+rVV10 in our DFT code relaxed, mostly from a learned potential's proposal. Each element's binding energies are tied to one measured line, so the functionals' agreement on their size shows little, and it's their changes between members that test them. The runs have a frozen core, and on our test molecules r²SCAN's 2p shifts of Al, Si, P and S were on average 6 to 7% larger than all-electron PySCF's, by up to 0.6 eV, and some metals' were off by as large a share or more. A small shift whose initial- and final-state parts nearly cancel can be off by a larger one. A member with unlike atoms of an element gives the sort that its note names. Unless the quantity names an element, that atom can be of another element from one member to the next, as the one that binds comes first. Outside metals each face has its own zero, its vacuum level, so a change of binding energy between faces includes that of their potentials, and spectra wouldn't show it as it stands. Members can differ in their site and coverage, and their own records have the known errors."], "members": [{"member": "bare C54-TiSi₂(001)", "note": "1s of C in Pt(MeCp)Me3, bonded to 3 C, and to Ti of the surface; counted from free Pt(MeCp)Me3's C bonded to 3 C and Pt; its own record has a doubt; its sort is unchecked against measurements", "r²SCAN": -2.44, "RPBE": -2.49, "PBEsol": -2.35}, {"member": "bare CoSi₂(111), ending in a Si–Co–Si trilayer", "note": "1s of C in Pt(MeCp)Me3, bonded to 3 C and Pt; counted from free Pt(MeCp)Me3's C bonded to 3 C and Pt; its sort is unchecked against measurements", "r²SCAN": -0.16, "RPBE": -0.33, "PBEsol": -0.29}, {"member": "bare NiSi(010), in the setting Pnma, whose b is the shortest axis", "note": "1s of C in Pt(MeCp)Me3, bonded to 3 C; counted from free Pt(MeCp)Me3's C bonded to 3 C and Pt; its own record has a doubt; its sort is unchecked against measurements", "r²SCAN": -1.37, "RPBE": -1.52, "PBEsol": -1.45}, {"member": "bare NiAl(110)", "note": "1s of C in Pt(MeCp)Me3 (which has no bond to the surface), bonded to 3 C and Pt; counted from free Pt(MeCp)Me3's C bonded to 3 C and Pt; its own record has a doubt; its sort is unchecked against measurements", "r²SCAN": -0.7, "RPBE": -0.81, "PBEsol": -0.75}, {"member": "bare RuAl(110)", "note": "1s of C in Pt(MeCp)Me3, bonded to 3 C, and to Ru of the surface; counted from free Pt(MeCp)Me3's C bonded to 3 C and Pt; its own record has a doubt; its sort is unchecked against measurements", "r²SCAN": -1.81, "RPBE": -1.83, "PBEsol": -1.68}], "agreement": {"margin": 0.1, "all methods": {"on_each_member's_sign": {"agree": 5, "disagree": 0}, "on_each_pair's_order": {"agree": 10, "disagree": 0}}, "RPBE against r²SCAN": {"on_each_member's_sign": {"agree": 5, "disagree": 0}, "on_each_pair's_order": {"agree": 10, "disagree": 0}, "mean_difference": -0.1, "mean_absolute_difference_as_percent_of_the_mean_size": 7.7, "mean_absolute_difference_in_changes_between_members_as_percent_of_their_mean_size": 7.1}, "PBEsol against r²SCAN": {"on_each_member's_sign": {"agree": 5, "disagree": 0}, "on_each_pair's_order": {"agree": 10, "disagree": 0}, "mean_difference": -0.008, "mean_absolute_difference_as_percent_of_the_mean_size": 7.4, "mean_absolute_difference_in_changes_between_members_as_percent_of_their_mean_size": 12.2}}}, {"quantity": "shift from free Pt(MeCp)Me3's C bonded to 3 H and C, in eV", "methods_and_checks": ["Plane-wave PAW DFT in VASP 6.6.1, as the difference of total energies with and without a core hole, corrected on a surface for the hole's periodic images. Each functional takes the same structure, which r²SCAN+rVV10 in our DFT code relaxed, mostly from a learned potential's proposal. Each element's binding energies are tied to one measured line, so the functionals' agreement on their size shows little, and it's their changes between members that test them. The runs have a frozen core, and on our test molecules r²SCAN's 2p shifts of Al, Si, P and S were on average 6 to 7% larger than all-electron PySCF's, by up to 0.6 eV, and some metals' were off by as large a share or more. A small shift whose initial- and final-state parts nearly cancel can be off by a larger one. A member with unlike atoms of an element gives the sort that its note names. Unless the quantity names an element, that atom can be of another element from one member to the next, as the one that binds comes first. Outside metals each face has its own zero, its vacuum level, so a change of binding energy between faces includes that of their potentials, and spectra wouldn't show it as it stands. Members can differ in their site and coverage, and their own records have the known errors."], "members": [{"member": "bare C54-TiSi₂(001)", "note": "1s of C in Pt(MeCp)Me3, bonded to 3 H and C; counted from free Pt(MeCp)Me3's C bonded to 3 H and C; its own record has a doubt; its sort is unchecked against measurements", "r²SCAN": -1.87, "RPBE": -1.93, "PBEsol": -1.84}, {"member": "bare CoSi₂(111), ending in a Si–Co–Si trilayer", "note": "1s of C in Pt(MeCp)Me3, bonded to 3 H and C; counted from free Pt(MeCp)Me3's C bonded to 3 H and C; its sort is unchecked against measurements", "r²SCAN": -0.28, "RPBE": -0.42, "PBEsol": -0.4}, {"member": "bare NiSi(010), in the setting Pnma, whose b is the shortest axis", "note": "1s of C in Pt(MeCp)Me3, bonded to 3 H and C; counted from free Pt(MeCp)Me3's C bonded to 3 H and C; its own record has a doubt; its sort is unchecked against measurements", "r²SCAN": -0.84, "RPBE": -0.92, "PBEsol": -0.87}, {"member": "bare NiAl(110)", "note": "1s of C in Pt(MeCp)Me3 (which has no bond to the surface), bonded to 3 H and C; counted from free Pt(MeCp)Me3's C bonded to 3 H and C; its sort is unchecked against measurements", "r²SCAN": -1.12, "RPBE": -1.22, "PBEsol": -1.17}, {"member": "bare RuAl(110)", "note": "1s of C in Pt(MeCp)Me3, bonded to 3 H and C; counted from free Pt(MeCp)Me3's C bonded to 3 H and C; its own record has a doubt; its sort is unchecked against measurements", "r²SCAN": -1.61, "RPBE": -1.68, "PBEsol": -1.55}], "agreement": {"margin": 0.1, "all methods": {"on_each_member's_sign": {"agree": 5, "disagree": 0}, "on_each_pair's_order": {"agree": 10, "disagree": 0}}, "RPBE against r²SCAN": {"on_each_member's_sign": {"agree": 5, "disagree": 0}, "on_each_pair's_order": {"agree": 10, "disagree": 0}, "mean_difference": -0.09, "mean_absolute_difference_as_percent_of_the_mean_size": 7.9, "mean_absolute_difference_in_changes_between_members_as_percent_of_their_mean_size": 4.8}, "PBEsol against r²SCAN": {"on_each_member's_sign": {"agree": 5, "disagree": 0}, "on_each_pair's_order": {"agree": 10, "disagree": 0}, "mean_difference": -0.022, "mean_absolute_difference_as_percent_of_the_mean_size": 5.1, "mean_absolute_difference_in_changes_between_members_as_percent_of_their_mean_size": 11.1}}}, {"quantity": "shift from the substrate's own line, of a surface atom that the species has changed, in eV", "methods_and_checks": ["Plane-wave PAW DFT in VASP 6.6.1, as the difference of total energies with and without a core hole, corrected on a surface for the hole's periodic images. Each functional takes the same structure, which r²SCAN+rVV10 in our DFT code relaxed, mostly from a learned potential's proposal. Each element's binding energies are tied to one measured line, so the functionals' agreement on their size shows little, and it's their changes between members that test them. The runs have a frozen core, and on our test molecules r²SCAN's 2p shifts of Al, Si, P and S were on average 6 to 7% larger than all-electron PySCF's, by up to 0.6 eV, and some metals' were off by as large a share or more. A small shift whose initial- and final-state parts nearly cancel can be off by a larger one. A member with unlike atoms of an element gives the sort that its note names. Unless the quantity names an element, that atom can be of another element from one member to the next, as the one that binds comes first. Outside metals each face has its own zero, its vacuum level, so a change of binding energy between faces includes that of their potentials, and spectra wouldn't show it as it stands. Members can differ in their site and coverage, and their own records have the known errors."], "members": [{"member": "bare C54-TiSi₂(001)", "note": "2p3/2 of surface Ti bonded to 2 H and 8 Si, and to C of the species; its own record has a doubt; its sort is unchecked against measurements", "r²SCAN": 0.67, "RPBE": 0.62, "PBEsol": 0.63}, {"member": "bare CoSi₂(111), ending in a Si–Co–Si trilayer", "note": "2p3/2 of surface Si bonded to 3 Co and 3 Si, and to C of the species; its sort is unchecked against measurements", "r²SCAN": -0.23, "RPBE": -0.24, "PBEsol": -0.21}, {"member": "bare NiSi(010), in the setting Pnma, whose b is the shortest axis", "note": "2p3/2 of surface Si bonded to 4 Ni and Si, and to C of the species; its own record has a doubt; its sort is unchecked against measurements", "r²SCAN": -0.11, "RPBE": -0.13, "PBEsol": -0.11}, {"member": "bare RuAl(110)", "note": "3d5/2 of surface Ru bonded to 6 Al and 4 Ru, and to 2 C of the species; its own record has a doubt; its sort is unchecked against measurements", "r²SCAN": 0.2, "RPBE": 0.19, "PBEsol": 0.18}], "agreement": {"margin": 0.1, "all methods": {"on_each_member's_sign": {"agree": 4, "disagree": 0}, "on_each_pair's_order": {"agree": 5, "disagree": 0, "too_close_to_tell": 1}}, "RPBE against r²SCAN": {"on_each_member's_sign": {"agree": 4, "disagree": 0}, "on_each_pair's_order": {"agree": 6, "disagree": 0}, "mean_difference": -0.0225, "mean_absolute_difference_as_percent_of_the_mean_size": 7.4, "mean_absolute_difference_in_changes_between_members_as_percent_of_their_mean_size": 4.3}, "PBEsol against r²SCAN": {"on_each_member's_sign": {"agree": 4, "disagree": 0}, "on_each_pair's_order": {"agree": 5, "disagree": 0, "too_close_to_tell": 1}, "mean_difference": -0.01, "mean_absolute_difference_as_percent_of_the_mean_size": 6.6, "mean_absolute_difference_in_changes_between_members_as_percent_of_their_mean_size": 6.6}}}]}